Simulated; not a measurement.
{"formula": "LiNi6O6F", "space_group": "I4/mmm", "property": "electric field gradients and quadrupole couplings", "method": {"name": "r²SCAN+U (U = 2.4 eV on Ni)", "program": "our DFT code", "known_error": "In our tests on 74 crystals, none a known magnet or with a U, 83 quadrupole couplings lay typically 10% from the measured ones, but small ones can be far off, and in four salts with nearly degenerate d orbitals Fe's Mössbauer splittings were mostly 1.6 to 3 times too large."}, "notes": ["The gradients are for atoms at rest. Vzz is the tensor's principal value of largest size. A coupling is the size of eQVzz/h, for the isotope's tabulated quadrupole moment Q (Stone, IAEA, INDC(NDS)-0833, 2021). A site's number counts its element's sites in the structure's order.", "The gradients are those of the magnetic state, whose order, uneven filling of the orbitals or slight distortion can give a site a gradient or an asymmetry that the structure's symmetry forbids. Where it makes a site's atoms differ, the largest is given. An NQR line leaves out the hyperfine field of that order, which would split it.", "The remaining notes are on the crystal's structure and ground state.", "In our tests on oxides of divalent Mn or Ni, the gap in r²SCAN with a U was mostly too narrow, by up to 1.8 eV.", "r²SCAN+U can choose the wrong magnetic order, or give one to a crystal that really has none."], "caution": "Some of these results are doubtful; see the notes after them.", "values": {"sites": {"Li": {"Vzz_1e21_V_per_m2": -0.199, "asymmetry": 0.0, "Vzz_axis": "along c (towards a neighbouring O)", "isotope": "7Li", "quadrupole_coupling_size_MHz": 0.193, "highest_NQR_line_MHz": 0.096}, "Ni1": {"Vzz_1e21_V_per_m2": 0.05, "asymmetry": 0.08, "isotope": "61Ni", "quadrupole_coupling_size_MHz": 0.195, "highest_NQR_line_MHz": 0.097}, "Ni2": {"Vzz_1e21_V_per_m2": 0.63, "asymmetry": 0.02, "isotope": "61Ni", "quadrupole_coupling_size_MHz": 2.48, "highest_NQR_line_MHz": 1.24}, "Ni3": {"Vzz_1e21_V_per_m2": 3.87, "asymmetry": 0.01, "isotope": "61Ni", "quadrupole_coupling_size_MHz": 15.2, "highest_NQR_line_MHz": 7.59}, "O1": {"Vzz_1e21_V_per_m2": -3.17, "asymmetry": 0.09, "isotope": "17O", "quadrupole_coupling_size_MHz": 1.96, "highest_NQR_line_MHz": 0.587}, "O2": {"Vzz_1e21_V_per_m2": -0.26, "asymmetry": 0.39, "isotope": "17O", "quadrupole_coupling_size_MHz": 0.164, "highest_NQR_line_MHz": 0.048}, "O3": {"Vzz_1e21_V_per_m2": 0.37, "asymmetry": 0.9, "isotope": "17O", "quadrupole_coupling_size_MHz": 0.229, "highest_NQR_line_MHz": 0.062}, "F": {"Vzz_1e21_V_per_m2": 5.4, "asymmetry": 0.01}}}, "structure": {"cell": {"a": 2.944, "c": 29.312}, "sites": [["Li", "2a", 0, 0, 0], ["Ni", "4e", 0, 0, 0.1425], ["Ni", "4e", 0, 0, 0.2857], ["Ni", "4e", 0, 0, 0.4278], ["O", "4e", 0, 0, 0.0709], ["O", "4e", 0, 0, 0.2142], ["O", "4e", 0, 0, 0.3572], ["F", "2b", 0, 0, 0.5]], "relaxed_in": "r²SCAN+U (U = 2.4 eV on Ni)", "starting_structure": "a calculated one from the Materials Project"}, "ground_state": {"method": "r²SCAN+U", "program": "our DFT code", "energy_above_hull_meV_per_atom": 30, "magnetic_order": "antiferromagnetic"}, "notes_on_the_results": {"notes": ["The gradient at Ni1, Ni2 and Ni3 is less sure than the known error says. In our repeats of gradients over 0.3 × 10²¹ V/m² that passed our other checks, our DFT code's and VASP's sizes differed by over a quarter at 17 of 48 sites of Ni and 12 of 44 of Ir, against 4% of all others.", "Where the asymmetry is near 1, Vzz's sign and axis say little."]}, "run_times": {"this_property": ["Our DFT code, r²SCAN+U single point with electric field gradients (28 atoms, 196 k-points, spin-polarised): 2.5 min on 16 vCPUs (Intel Xeon)."]}}